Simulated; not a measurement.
{"formula": "Y10Os2Br15", "space_group": "P-1", "property": "Mössbauer parameters", "of": {"nucleus": "189Os"}, "method": {"name": "r²SCAN+rVV10", "program": "dft", "known_error": "These runs use the DFT code's usual PAW data, as the ground state did."}, "notes": ["The parameters are for atoms at rest. Velocities are for the γ ray of 36.2 keV. The coupling is eQVzz, for the ground level's tabulated quadrupole moment Q of +860 mb (Stone, IAEA, INDC(NDS)-0833, 2021).", "The hyperfine field rests on the calculated magnetic order, leaves out its orbital and dipolar parts, which can be as large, and isn't given as a value. It has hardly been tested at this nucleus, and may be several times off.", "The isomer shift is against a source of ¹⁸⁹Ir, from the density at the nucleus by a straight line that is fitted to the measured shifts of 5 sites. So few sites, none of them in an alloy, make the known error itself unsure, and three of them are complex ions, which we calculated in salts of our own choice. We haven't compared this nucleus's calculated couplings with measured ones.", "Spin–orbit coupling is left out, which can move the gradients at and beside Os. In our tests it moved some heavy elements' by next to nothing, and Bi's in Bi₂Se₃ by over half.", "The gradients are those of the magnetic state, whose order, uneven filling of the orbitals or slight distortion can give a site a gradient or an asymmetry that the structure's symmetry forbids.", "The remaining notes are on the crystal's structure and ground state.", "The ground state's two gaps alone don't show whether spin–orbit coupling has inverted the bands.", "Without a U, r²SCAN+rVV10 can turn an insulating oxide or halide with moments into a metal.", "r²SCAN+rVV10 can give a metal moments that are too large, or that the real one lacks, and can choose the wrong order."], "caution": "The crystal's structure or ground state is in some doubt; see the notes after the results.", "values": {"sites": {"Os": {"isomer_shift_mm_per_s": -2.88, "quadrupole_coupling_mm_per_s": 28.4, "Vzz_1e21_V_per_m2": 39.9, "asymmetry": 0.69, "Vzz_axis": "towards a neighbouring Y", "contact_hyperfine_field_T": null}}}, "structure": {"cell": {"a": 9.282, "b": 9.936, "c": 10.639, "alpha": 91.26, "beta": 114.58, "gamma": 111.21}, "sites": [["Y", "2i", 0.194, 0.5894, 0.7211], ["Y", "2i", 0.2312, 0.9067, 0.9395], ["Y", "2i", 0.3344, 0.2564, 0.1844], ["Y", "2i", 0.4078, 0.9562, 0.6658], ["Y", "2i", 0.4715, 0.2926, 0.8974], ["Os", "2i", 0.4688, 0.8392, 0.8891], ["Br", "1a", 0, 0, 0], ["Br", "2i", 0.0828, 0.3567, 0.2386], ["Br", "2i", 0.1082, 0.697, 0.4641], ["Br", "2i", 0.1598, 0.0585, 0.6905], ["Br", "2i", 0.2404, 0.4113, 0.9459], ["Br", "2i", 0.2941, 0.7583, 0.1893], ["Br", "2i", 0.3607, 0.1127, 0.4173], ["Br", "2i", 0.3989, 0.4588, 0.6553]], "relaxed_in": "r²SCAN+rVV10", "starting_structure": "a guess, made by putting other elements into another crystal's structure, and relaxing or resizing it with learned potentials"}, "ground_state": {"method": "r²SCAN+rVV10", "program": "dft", "energy_above_hull_meV_per_atom": 5, "magnetic_order": "ferromagnetic", "kind_of_order_is_decided_in_this_method": false}, "notes_on_the_results": {"notes": ["At Os the calculation gives a contact hyperfine field of −16.9 T, counted as positive along the crystal's net spin moment.", "The remaining notes are on the crystal's structure and ground state.", "The magnetic order is undecided, since a rougher run with opposed spins, which are slight within the atomic spheres, ended near or below parallel spins and wasn't followed up."]}, "run_times": {"this_property": ["r²SCAN+rVV10 single point with electric field gradients (27 atoms, 144 k-points, spin-polarised): 6.6 min on 16 vCPUs (Intel Xeon).", "r²SCAN+rVV10 single point with electric field gradients on a coarser k-mesh as a check (27 atoms, 80 k-points, spin-polarised): 4.1 min on 16 vCPUs (Intel Xeon).", "Together these used 2.9 vCPU-hours."]}}